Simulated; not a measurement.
{"formula": "CdZnSe2", "space_group": "Pnma", "property": "spin–orbit splittings at the band edges", "method": {"name": "r²SCAN with spin–orbit coupling", "program": "dft", "known_error": "In our tests on 11 semiconductors with no atom heavier than tellurium, r²SCAN's split-off energies were typically 5% under the measured ones (in Carrier and Wei, arXiv:cond-mat/0403409), while its gaps are usually too narrow, and its spin splittings have had only one test against measurement (Sakano et al., arXiv:1205.3005)."}, "notes": ["The bands, and so the gap, were made self-consistent with spin–orbit coupling, with no atom moved.", "The crystal has an inversion, which with time reversal keeps every level twofold, so no band's spins are split.", "The remaining notes are on the crystal's structure and ground state.", "The gap in r²SCAN+rVV10 is typically 20 to 30% too narrow, by our tests."], "structure": {"cell": {"a": 6.739, "b": 3.949, "c": 14.593}, "sites": [["Cd", "4c", 0.1737, 0.25, 0.0909], ["Zn", "4c", 0.3036, 0.25, 0.8374], ["Se", "4c", 0.163, 0.25, 0.6846], ["Se", "4c", 0.2877, 0.25, 0.4305]], "relaxed_in": "r²SCAN+rVV10", "starting_structure": "a calculated one from the Alexandria database"}, "values": {"r²SCAN_gap_without_the_coupling_eV": 1.15, "r²SCAN_gap_with_the_coupling_eV": 1.14, "valence_top_at": "Γ", "conduction_bottom_at": "Γ", "valence_spin_splitting_meV": 0, "valence_spin_splitting_coefficient_α_eV_Å": 0, "conduction_spin_splitting_meV": 0, "conduction_spin_splitting_coefficient_α_eV_Å": 0}, "measured": ["Measured on ZnCdSe2 (alloy, F-43m): band gap 2.1 eV (experimental value quoted from Adachi's 2009 compilation)."], "ground_state": {"method": "r²SCAN+rVV10", "program": "dft", "energy_above_hull_meV_per_atom": 85, "magnetic_order": "none"}, "notes_on_the_results": {"notes": ["Without the coupling, neither edge is a threefold level that lies clear of the other bands, so no split-off energy is given.", "The remaining notes are on the crystal's structure and ground state.", "Another structure of this formula, one built by analogy in space group I-42d, lies 81 meV per atom below the crystal."]}, "run_times": {"this_property": ["r²SCAN single point, 2 runs (16 atoms): 16 s (24 k-points) and 39 s (112 k-points) on 4 vCPUs (AMD EPYC).", "r²SCAN single point with band energies (16 atoms, 24 k-points, bands at 57 k-points): 14 s on 16 vCPUs (AMD EPYC).", "r²SCAN single point with band energies (16 atoms, 24 k-points, bands at 4 k-points): 17 s on 4 vCPUs (AMD EPYC).", "r²SCAN+SOC single point with band energies (16 atoms, 24 k-points, with a search for the band edges over many further k-points): 39 s on 16 vCPUs (AMD EPYC).", "Together these used 19 vCPU-minutes."]}}